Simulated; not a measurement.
{"formula": "BaSnS3", "space_group": "Pnma", "property": "phonon spectrum", "method": {"name": "harmonic phonons by finite displacements in r²SCAN+rVV10", "program": "The DFT code for the forces and phonopy 4.13 for the interpolation, with our own scripts for the force constants and sums", "known_error": "In our tests of r²SCAN on insulators without moments, the highest optical frequency at Γ, without any longitudinal shift, was typically 1.3% from the measured one (91 crystals) and the entropy at 298 K 1.2% (62), with nine in ten within about 6 and 4%, but one soft polar mode was 30% too low."}, "notes": ["The force constants are from frozen waves at 8 distinct wavevectors, on a superlattice that is at least 7 Å across.", "The LO–TO splitting is from Born charges and ε∞ found by perturbation theory with r²SCAN.", "The optical frequencies at Γ are without the shift of the longitudinal modes.", "On a superlattice under 10 Å across the displacements may be off by 5% or more, since it has few of the long waves on which they rest.", "The sums over the modes are given whether or not the crystal survives to each temperature, and leave out anharmonicity and thermal expansion.", "An instability between the calculated wavevectors could be missed, as could a weak one to a uniform strain.", "The Debye temperature is that of a Debye spectrum with the same mean frequency, and can lie far from the usual one, which rests on the sound waves.", "The dispersion's lines are in the reciprocal axes of the conventional cell, and run from Γ up to the wave that doubles the primitive cell. A point with * is interpolated, which is least sure for the lowest branches, and can make a real mode imaginary. At ζ = 0 the longitudinal modes have their shift for that direction. On a superlattice under 10 Å across, a low mode with * can be off by half or more, as one was in our test of HfVGe.", "Wavevectors q are in the reciprocal axes of the conventional cell.", "The values leave out spin–orbit coupling.", "The remaining notes are on the crystal's structure and ground state.", "The gap in r²SCAN+rVV10 is typically 20 to 30% too narrow, by our tests."], "values": {"has_imaginary_modes": false, "highest_frequency_cm-1": 340, "optical_frequencies_at_gamma_cm-1": [49, 50, 55, 57, 64, 69, 73, 75, 75, 78, 82, 83, 84, 88, 92, 94, 101, 108, 117, 135, 142, 165, 167, 167, 173, 174, 177, 182, 184, 184, 184, 197, 198, 210, 211, 213, 213, 223, 235, 242, 247, 251, 252, 254, 258, 266, 268, 277, 286, 289, 295, 296, 300, 312, 321, 329, 333], "highest_longitudinal_frequency_at_gamma_cm-1": 340, "frequencies_at_zone_boundary_cm-1": {"q = (0, 0, 1/2)": [27, 27, 30, 30, 48, 48, 65, 65, 69, 69, 73, 73, 74, 74, 84, 84, 91, 91, 106, 106, 112, 112, 139, 139, 166, 166, 170, 170, 175, 175, 183, 183, 189, 189, 197, 197, 211, 211, 213, 213, 228, 228, 250, 250, 251, 251, 252, 252, 273, 273, 284, 284, 296, 296, 300, 300, 325, 325, 337, 337], "q = (1/2, 0, 0)": [39, 39, 50, 50, 51, 51, 62, 62, 64, 64, 71, 71, 75, 75, 80, 80, 94, 94, 105, 105, 114, 114, 133, 133, 167, 167, 170, 170, 175, 175, 180, 180, 181, 181, 182, 182, 226, 226, 227, 227, 236, 236, 249, 249, 250, 250, 256, 256, 268, 268, 291, 291, 294, 294, 301, 301, 315, 315, 330, 330], "q = (1/2, 0, 1/2)": [46, 46, 46, 46, 53, 53, 59, 59, 59, 59, 72, 72, 79, 79, 86, 86, 91, 91, 101, 101, 114, 114, 133, 133, 167, 167, 170, 170, 175, 175, 180, 180, 181, 181, 182, 182, 227, 227, 229, 229, 231, 231, 249, 249, 249, 249, 262, 262, 270, 270, 282, 282, 295, 295, 301, 301, 322, 322, 328, 328], "q = (1/2, 1/2, 1/2)": [69, 69, 69, 69, 77, 77, 77, 77, 84, 84, 84, 84, 99, 99, 99, 99, 114, 114, 114, 114, 148, 148, 148, 148, 173, 173, 173, 173, 194, 194, 194, 194, 210, 210, 210, 210, 215, 215, 215, 215, 230, 230, 230, 230, 263, 263, 263, 263, 280, 280, 280, 280, 287, 287, 287, 287, 311, 311, 311, 311], "q = (1/2, 1/2, 0)": [69, 69, 69, 69, 77, 77, 77, 77, 84, 84, 84, 84, 99, 99, 99, 99, 114, 114, 114, 114, 148, 148, 148, 148, 173, 173, 173, 173, 194, 194, 194, 194, 210, 210, 210, 210, 216, 216, 216, 216, 229, 229, 229, 229, 263, 263, 263, 263, 279, 279, 279, 279, 287, 287, 287, 287, 311, 311, 311, 311], "q = (0, 1/2, 0)": [70, 70, 70, 70, 78, 78, 79, 79, 82, 82, 85, 85, 94, 94, 100, 100, 106, 106, 132, 132, 146, 146, 146, 146, 172, 172, 172, 172, 201, 201, 202, 202, 208, 208, 210, 210, 217, 217, 218, 218, 226, 226, 232, 232, 251, 251, 254, 254, 281, 281, 281, 281, 289, 289, 290, 290, 311, 311, 311, 311], "q = (0, 1/2, 1/2)": [70, 70, 70, 70, 78, 78, 78, 78, 82, 82, 85, 85, 95, 95, 100, 100, 107, 107, 131, 131, 144, 144, 148, 148, 170, 170, 174, 174, 200, 200, 202, 202, 208, 208, 209, 209, 218, 218, 218, 218, 229, 229, 231, 231, 248, 248, 255, 255, 280, 280, 282, 282, 289, 289, 290, 290, 311, 311, 311, 311]}, "dispersion_cm-1": {"(ζ, 0, 0)": {"ζ = 0": [0, 0, 0, 49, 50, 55, 57, 64, 69, 73, 75, 75, 79, 83, 83, 85, 92, 94, 94, 101, 108, 117, 135, 142, 165, 167, 167, 173, 174, 177, 182, 184, 184, 185, 197, 198, 210, 211, 213, 223, 235, 240, 247, 251, 252, 253, 254, 258, 268, 277, 286, 289, 294, 295, 296, 306, 312, 321, 330, 333], "ζ = 1/4*": [23, 27, 38, 49, 51, 52, 59, 61, 67, 68, 70, 75, 77, 80, 83, 87, 91, 94, 96, 103, 114, 114, 133, 139, 165, 167, 168, 172, 175, 178, 180, 183, 183, 183, 185, 186, 221, 221, 221, 224, 235, 238, 248, 250, 251, 251, 255, 258, 266, 274, 288, 292, 294, 295, 297, 305, 313, 319, 330, 331], "ζ = 1/2": [39, 39, 50, 50, 51, 51, 62, 62, 64, 64, 71, 71, 75, 75, 80, 80, 94, 94, 105, 105, 114, 114, 133, 133, 167, 167, 170, 170, 175, 175, 180, 180, 181, 181, 182, 182, 226, 226, 227, 227, 236, 236, 249, 249, 250, 250, 256, 256, 268, 268, 291, 291, 294, 294, 301, 301, 315, 315, 330, 330]}, "(0, ζ, 0)": {"ζ = 0": [0, 0, 0, 49, 50, 55, 57, 64, 70, 73, 75, 75, 78, 82, 83, 85, 88, 92, 94, 101, 108, 117, 135, 142, 165, 167, 173, 174, 177, 182, 182, 184, 184, 197, 198, 201, 211, 213, 213, 223, 235, 242, 247, 251, 252, 254, 258, 266, 268, 277, 286, 289, 290, 295, 296, 300, 312, 321, 329, 333], "ζ = 1/4*": [53, 54, 64, 65, 66, 67, 71, 73, 79, 81, 86, 89, 91, 93, 95, 99, 102, 107, 110, 113, 123, 126, 134, 136, 170, 170, 171, 172, 192, 192, 193, 194, 202, 205, 206, 208, 216, 217, 221, 230, 236, 238, 239, 240, 244, 249, 252, 262, 272, 273, 285, 286, 286, 290, 291, 293, 310, 315, 316, 323], "ζ = 1/2": [70, 70, 70, 70, 78, 78, 79, 79, 82, 82, 85, 85, 94, 94, 100, 100, 106, 106, 132, 132, 146, 146, 146, 146, 172, 172, 172, 172, 201, 201, 202, 202, 208, 208, 210, 210, 217, 217, 218, 218, 226, 226, 232, 232, 251, 251, 254, 254, 281, 281, 281, 281, 289, 289, 290, 290, 311, 311, 311, 311]}, "(0, 0, ζ)": {"ζ = 0": [0, 0, 0, 49, 50, 55, 57, 64, 69, 73, 75, 75, 78, 82, 83, 85, 88, 94, 98, 101, 108, 122, 135, 142, 165, 167, 167, 173, 174, 177, 182, 184, 184, 195, 197, 198, 210, 211, 213, 214, 223, 235, 242, 247, 251, 252, 254, 258, 266, 277, 280, 289, 295, 296, 300, 301, 321, 329, 333, 340], "ζ = 1/4*": [14, 15, 24, 40, 42, 61, 63, 66, 67, 68, 73, 73, 75, 80, 83, 84, 87, 96, 100, 105, 108, 119, 136, 141, 165, 167, 168, 172, 174, 176, 182, 184, 186, 193, 197, 197, 211, 211, 213, 213, 224, 232, 245, 248, 251, 252, 252, 256, 269, 278, 279, 288, 295, 296, 300, 301, 323, 328, 334, 339], "ζ = 1/2": [27, 27, 30, 30, 48, 48, 65, 65, 69, 69, 73, 73, 74, 74, 84, 84, 91, 91, 106, 106, 112, 112, 139, 139, 166, 166, 170, 170, 175, 175, 183, 183, 189, 189, 197, 197, 211, 211, 213, 213, 228, 228, 250, 250, 251, 251, 252, 252, 273, 273, 284, 284, 296, 296, 300, 300, 325, 325, 337, 337]}}, "density_of_states": {"bin_width_cm-1": 20, "percent_of_modes": [0, 1, 3, 12, 10, 7, 4, 2, 7, 7, 9, 8, 6, 5, 10, 5, 2]}, "mean_frequency_cm-1": 180, "mean_frequency_by_element_cm-1": {"Ba": 91, "Sn": 132, "S": 225}, "debye_temperature_of_the_mean_frequency_K": 345, "widest_gap_cm-1": 16, "branch_groups": [{"branches": 24, "range_cm-1": [0, 149], "kinetic_energy_percent": {"Ba": 47, "Sn": 38, "S": 15}}, {"branches": 36, "range_cm-1": [165, 340], "kinetic_energy_percent": {"S": 90}}], "zero_point_energy_meV_per_atom": 33.4, "vibrational_free_energy_meV_per_atom": {"50 K": 33, "100 K": 29, "200 K": 10, "298 K": -19, "600 K": -151, "1000 K": -385}, "vibrational_entropy_J_per_K_mol_atoms": {"50 K": 3.7, "100 K": 11.2, "200 K": 23.9, "298 K": 32.9, "600 K": 49.6, "1000 K": 62.2}, "isochoric_heat_capacity_J_per_K_mol_atoms": {"50 K": 7.0, "100 K": 14.8, "200 K": 21.3, "298 K": 23.2, "600 K": 24.5, "1000 K": 24.8}, "isochoric_specific_heat_at_298_K_J_per_g_K": 0.329, "mean_on_site_force_constant_N_per_m": {"Ba": 78, "Sn": 162, "S": 103}, "rms_displacement_along_one_axis_at_298_K_Å": {"Ba": 0.098, "Sn": 0.091, "S": 0.094}, "rms_displacement_along_one_axis_at_0_K_Å": {"Ba": 0.039, "Sn": 0.038, "S": 0.052}, "rms_displacement_by_axis_at_298_K_Å": {"Ba": {"a": 0.105, "b": 0.087, "c": 0.102}, "Sn": {"a": 0.095, "b": 0.087, "c": 0.091}, "S": {"a": 0.097, "b": 0.093, "c": 0.093}}}, "structure": {"cell": {"a": 8.533, "b": 3.933, "c": 14.56}, "sites": [["Ba", "4c", 0.0775, 0.25, 0.174], ["Sn", "4c", 0.3322, 0.25, 0.9427], ["S", "4c", 0.21, 0.25, 0.7903], ["S", "4c", 0.3387, 0.25, 0.5025], ["S", "4c", 0.4719, 0.25, 0.1011]], "relaxed_in": "r²SCAN+rVV10", "starting_structure": "a calculated one from the Materials Project"}, "ground_state": {"method": "r²SCAN+rVV10", "program": "dft", "energy_above_hull_meV_per_atom": 0, "magnetic_order": "none"}, "notes_on_the_results": {"notes": ["The zone's boundary is listed only where a wave doubles the cell. The softest mode there has 40% of its kinetic energy on Ba, 34% on Sn and 26% on S, and moves the atoms mostly along a."]}, "run_times": {"this_property": ["r²SCAN+rVV10 single point, 83 runs: from 15 s (20 atoms, 64 k-points) to 53 s (40 atoms, 32 k-points) on 16 vCPUs, summing to 42 min.", "r²SCAN DFPT permittivity and Born charges with their ground state (20 atoms, 48 k-points, further k-points of its own for the field's response): 30 s on 16 vCPUs (AMD EPYC).", "phonopy, phonon spectrum and thermal properties from given force constants (20 atoms): 3 s on 4 vCPUs (AMD EPYC).", "phonopy, phonon density of states from given force constants (20 atoms): 2 s on 4 vCPUs (AMD EPYC).", "phonopy, phonon dispersion from given force constants (20 atoms): 2 s on 4 vCPUs (AMD EPYC).", "Together these used 11 vCPU-hours."]}}